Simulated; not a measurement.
{"formula": "MgGa2Te2Se2", "space_group": "P1", "property": "piezoelectric response", "method": {"name": "r²SCAN+rVV10, from the Berry phases and stresses of strained cells, the Born charges and the vibrations at Γ, at 0 K, with the response to a field in r²SCAN", "program": "dft", "known_error": "In our tests of r²SCAN on three crystals like wurtzite, d₃₃ was 2 to 20% from the measured one, and a soft crystal's coefficients, or those whose electrons' and atoms' parts largely cancel, can be much further off."}, "notes": ["The coefficients are the independent ones of one domain, in Voigt's notation, with x along a and y in the plane of a and b. e is for a held strain, and d for a free crystal. Both change sign in the inverted crystal.", "The values leave out spin–orbit coupling.", "The remaining notes are on the crystal's structure and ground state.", "The gap in r²SCAN+rVV10 is typically 20 to 30% too narrow, by our tests.", "With spin–orbit coupling a gap in r²SCAN+rVV10 is usually too narrow, so it needn't be nearer the real one than the gap without."], "caution": "Some of these results are doubtful; see the notes after them.", "structure": {"cell": {"a": 5.917, "b": 5.981, "c": 6.946, "alpha": 114.32, "beta": 114.44, "gamma": 90.2}, "sites": [["Mg", "1a", 0, 0, 0], ["Ga", "1a", 0.2718, 0.7746, 0.497], ["Ga", "1a", 0.4998, 0.5415, 0.995], ["Te", "1a", 0.1136, 0.16, 0.7195], ["Te", "1a", 0.8678, 0.4167, 0.2758], ["Se", "1a", 0.4026, 0.8986, 0.2599], ["Se", "1a", 0.613, 0.6293, 0.7308]], "relaxed_in": "r²SCAN+rVV10", "starting_structure": "a calculated one from the Open Quantum Materials Database"}, "values": {"largest_longitudinal_e_C_per_m2": 0.18, "largest_longitudinal_d_pC_per_N": 3.3, "largest_shear_d_pC_per_N": 6.5, "size_of_hydrostatic_d_pC_per_N": 0.6, "largest_longitudinal_g_mV_m_per_N": 38.1, "largest_thickness_coupling_k2_percent": 0.5, "largest_shear_thickness_coupling_k2_percent": 0.9, "largest_clamped_film_e31f_C_per_m2": 0.14, "largest_harvesting_figure_GPa": 0.22, "e_C_per_m2": {"e11": 0.06, "e12": 0.0, "e13": 0.03, "e14": -0.08, "e15": 0.01, "e16": 0.01, "e21": -0.02, "e22": 0.04, "e23": 0.0, "e24": -0.01, "e25": -0.09, "e26": 0.02, "e31": -0.01, "e32": 0.01, "e33": 0.0, "e34": 0.05, "e35": 0.02, "e36": -0.14}, "d_pC_per_N": {"d11": 1.6, "d12": -1.1, "d13": 0.0, "d14": -3.0, "d15": 0.3, "d16": 0.7, "d21": -0.9, "d22": 1.6, "d23": -0.4, "d24": -0.2, "d25": -3.1, "d26": 0.7, "d31": -0.7, "d32": 0.8, "d33": 0.1, "d34": 2.1, "d35": 0.6, "d36": -6.2}}, "ground_state": {"method": "r²SCAN+rVV10", "program": "dft", "energy_above_hull_meV_per_atom": 37, "magnetic_order": "none"}, "notes_on_the_results": {"notes": ["Elastic constants, with the atoms free and no field: C₁₁ = 50.1, C₁₂ = 22.4, C₁₃ = 31.5, C₂₂ = 50.5, C₂₃ = 30.5, C₃₃ = 52.2, C₄₄ = 29.7, C₅₅ = 29.7 and C₆₆ = 22.8 GPa, among others.", "The longitudinal e is largest in size along (x, y, z) = (−0.57, −0.57, 0.60), at −0.18 C/m². Of that, +0.54 comes from the electrons with the atoms held, and −0.72 from the atoms' shifts.", "A plate's most nearly longitudinal thickness vibration has a coupling k² of up to 0.5%, with the plate's normal along (x, y, z) = (−0.59, −0.59, 0.55). Along it, the static permittivity with the cell held is 9.5, and the stiffness against stretching is 76 GPa. A shear thickness vibration's k² is up to 0.9%, with the normal along (x, y, z) = (−0.67, 0.12, 0.73). Its motion is along (x, y, z) = (0.01, 0.99, −0.11), with an e of 0.14 C/m² in size and a stiffness at zero field of 24.0 GPa. The static permittivity along that normal is 9.7.", "In a film that its substrate holds in the plane, the transverse coefficient e₃₁,f, which is the charge on its faces for a stretch in the plane, is up to 0.14 C/m² in size, with the film's normal along (x, y, z) = (0.02, 0.00, 1.00). With that normal, e₃₁,f is +0.14 C/m² for a stretch along (x, y, z) = (−0.68, 0.73, 0.01), against −0.14 for one across that. Of the +0.14, −0.49 comes from the electrons with the atoms held, and +0.63 from the atoms' shifts, to which the vibration at 191 cm⁻¹ (61% Ga and 33% Te, by kinetic energy) gives +0.37. The harvesting figure e₃₁,f²/ε is up to 0.22 GPa, with the normal along (x, y, z) = (0.00, −0.03, 1.00), where the film's relative permittivity is 10.3.", "In size, the largest longitudinal d is 3.3 pC/N, along (x, y, z) = (−0.58, −0.58, 0.57). The largest voltage coefficient g of a plate with electrodes on its faces, which is d over the free crystal's permittivity, both along its normal, is 38.1 mV m/N, along (x, y, z) = (−0.59, −0.59, 0.56). The largest shear coefficient of any cut is 6.5 pC/N in size, with the field along (x, y, z) = (−0.68, 0.12, 0.72), and the shear in a plane that contains the field. The hydrostatic coefficient, which is the polarisation that an equal pressure on all sides gives, is 0.6 pC/N in size.", "The electrons' and the atoms' parts largely cancel, so e and the figures that follow from it are rough.", "A run warned that its k-mesh is coarse for the Berry phase, since the states at two neighbouring points overlap by only 0.80. So e and the figures that follow from it may be off, by an amount that we haven't tested."]}, "run_times": {"this_property": ["r²SCAN+rVV10 finite-difference Γ-point phonons with their ground state (7 atoms, 96 k-points): 3.4 min on 16 vCPUs (Intel Xeon).", "r²SCAN DFPT permittivity and Born charges with their ground state (7 atoms, 96 k-points, further k-points of its own for the field's response): 91 s on 16 vCPUs (Intel Xeon).", "r²SCAN+rVV10 single point with Berry-phase polarisation, 13 runs (7 atoms, 100 k-points): 29 to 46 s each on 4 vCPUs (Intel Xeon), summing to 7.4 min.", "Together these used 1.8 vCPU-hours."]}}